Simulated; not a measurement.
{"formula": "Li3TaO4", "space_group": "C2/c", "property": "relaxed structure and formation energy", "method": {"name": "r²SCAN", "program": "dft", "known_error": "On oxides and halides in our tests, it missed measured formation enthalpies by 0.07 eV per atom and volumes by 1% on average. Its competing phases and elements may have used one too. Put on one zero, their energies agreed within 0.13 meV per atom in nine of ten, but about one magnetic run in fifty ended in another state."}, "notes": ["A learned potential took the relaxation's first steps, and DFT finished it. No distortion of lower symmetry was looked for, except any that an order of spins or orbitals brings, so the crystal may be unstable against one.", "The values with spin–orbit coupling rest on a further run, with no atom moved. All the others leave it out.", "The hull is built from a list of measured and predicted phases of these elements, in the same method. Most of those were relaxed by a learned potential and then loosely by DFT, which in a few left the potential's cell as it was.", "In our tests the cohesive energies of 22 transition metals missed by 0.4 eV per atom on average, and a compound carries its elements' errors in proportion.", "A label such as Li1 counts that element's sites, in the structure's order.", "The formation energy is relative to bcc Li, bcc Ta and O₂ molecules.", "In a wide-gap oxide of Ti, V, Nb, Ta, Mo or W, the gap in r²SCAN is typically 0 to 15% below the measured edge of absorption, by our tests."], "values": {"formation_energy_eV_per_atom": -2.71, "energy_above_hull_meV_per_atom": 0, "cohesive_energy_eV_per_atom": 5.72, "band_gap_eV": 5.15, "gap_is_direct": false, "least_direct_gap_eV": 5.22, "density_g_per_cm3": 5.93, "volume_Å3_per_atom": 9.3, "magnetic_order": "none", "formation_energy_with_spin_orbit_eV_per_atom": -2.709, "band_gap_with_spin_orbit_eV": 5.1, "least_direct_gap_with_spin_orbit_eV": 5.17, "dimensions_of_bonding": 3, "is_polar": false, "nearest_neighbours_Å": {"Ta–O": 1.88, "Li–O": 2.04}, "neighbours": {"Li1": "6 O (4 at 2.04 to 2.05 and 2 at 2.44 to 2.46 Å) [LiO₆ octahedron, uneven bonds, angles 79 to 101°]", "Li2 and Li3": "6 O at 2.08 to 2.22 Å [LiO₆ octahedron, angles 81 to 98°]", "Ta": "6 O (2 at 1.88, 2 at 1.99 and 2 at 2.14 Å) [TaO₆ octahedron, uneven bonds, angles 79 to 98°]", "O1": "2 Ta at 1.99 and 2.14 Å and 4 Li (3 at 2.08 to 2.16 and 1 at 2.46 Å)", "O2 and O4": "1 Ta at 1.88 Å and 5 Li at 2.04 to 2.22 Å", "O3": "2 Ta at 1.99 and 2.14 Å and 4 Li at 2.09 to 2.44 Å"}, "shortest_distances_of_other_pairs_Å": {"Li–Li": 2.66, "Li–Ta": 2.81, "Ta–Ta": 3.17}, "lowest_mixture_of_other_formulas": [{"formula": "Li8Ta2O9", "space_group": "P-1", "share_of_atoms": 0.792, "formation_energy_eV_per_atom": -2.616, "structure_is_by_analogy": true}, {"formula": "LiTaO3", "space_group": "R3c", "share_of_atoms": 0.208, "formation_energy_eV_per_atom": -2.946, "structure_is_from": "the Materials Project"}], "energy_above_that_mixture_meV_per_atom": -26}, "measured": ["Measured at 293 K: a = 8.508 Å, b = 8.516 Å, c = 9.338 Å and β = 116.87° (Acta Crystallographica E, 2003; COD 2202041). The relaxed volume is 1.4% smaller. In the measured cell, the relaxed fractional coordinates put every atom within 0.05 Å of its measured place.", "Measured: smallest direct gap 4.85 eV (diffuse reflectance).", "Measured: volume 9.43 Å³/atom (293 K, diffraction).", "Measured: volume 9.39 Å³/atom (diffraction)."], "structure": {"cell": {"a": 8.478, "b": 8.494, "c": 9.28, "beta": 117.06}, "sites": [["Li", "8f", 0.0413, 0.1023, 0.1251], ["Li", "8f", 0.1809, 0.3767, 0.3637], ["Li", "8f", 0.1869, 0.1186, 0.8862], ["Ta", "8f", 0.0796, 0.3583, 0.6248], ["O", "8f", 0.0578, 0.3904, 0.1126], ["O", "8f", 0.0606, 0.1372, 0.6179], ["O", "8f", 0.1657, 0.3762, 0.8625], ["O", "8f", 0.1956, 0.1249, 0.3678]], "relaxed_in": "r²SCAN", "before_relaxation": {"source": "a measured one from the Crystallography Open Database", "space_group": "C2/c", "cell": {"a": 8.508, "b": 8.516, "c": 9.338, "beta": 116.87}, "sites": [["Li", "8f", 0.0425, 0.1073, 0.1263], ["Li", "8f", 0.1795, 0.3799, 0.3612], ["Li", "8f", 0.1836, 0.1184, 0.8818], ["Ta", "8f", 0.0789, 0.3592, 0.6248], ["O", "8f", 0.0564, 0.3894, 0.1114], ["O", "8f", 0.0606, 0.1389, 0.6178], ["O", "8f", 0.1643, 0.3772, 0.8608], ["O", "8f", 0.1961, 0.1258, 0.366]]}}, "notes_on_the_results": {"notes": ["Through its 6 O, Li1 shares edges with 10 Li and 2 Ta, and corners with 2 Li (Li–O–Li 167 to 168°) and 4 Ta. Through their 6 O, Li2 and Li3 each share edges with 8 Li and 4 Ta, and corners with 5 Li (Li–O–Li 167 to 172°) and 1 Ta. Through its 6 O, Ta shares edges with 10 Li and 2 Ta, and corners with 6 Li.", "Another structure of this formula, one from the Materials Project in space group P2/c, lies 1 meV per atom above the crystal, which counts as a tie, and has nearly the same volume.", "The relaxed crystal is itself among the listed phases, one from the Materials Project, and the Materials Project or the COD lists a sample in its space group.", "No moments survive from a start with parallel spins.", "The band gap is indirect, from a point near k = (0.35, 0.33, 0.32) to Γ. The least direct gap lies at a point near k = (0.05, 0.17, 0). Here k is in the reciprocal axes of the conventional cell."]}, "run_times": {"relaxation_and_ground_state": ["The learned potential PET-MAD, first guess at the structure, which DFT may not use (32 atoms): 12 s on 4 vCPUs (AMD EPYC).", "r²SCAN single point, 2 runs (32 atoms): 6 s (32 k-points, spin-polarised) and 9 s (144 k-points) on 16 vCPUs (Intel Xeon).", "r²SCAN single point (32 atoms, 30 k-points): 17 s on 4 vCPUs (Intel Xeon).", "r²SCAN relaxation (32 atoms, 32 k-points, 5 steps): 7 s on 16 vCPUs (Intel Xeon).", "r²SCAN single point with band energies, 3 runs (32 atoms, 32 k-points): from 6 s (bands at 30 k-points) to 9 s (bands at 89 k-points) on 16 vCPUs (Intel Xeon), summing to 23 s.", "r²SCAN+SOC single point with band energies (32 atoms, 30 k-points, bands at 14 k-points): 44 s on 16 vCPUs (Intel Xeon).", "Together these used 26 vCPU-minutes."]}}